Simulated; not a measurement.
{"formula": "InAlCl4", "space_group": "Pnma", "property": "orbital make-up of the electronic states", "method": {"name": "r²SCAN+rVV10, with Löwdin's projections of the states", "program": "our DFT code", "known_error": "In our tests on 61 crystals, our DFT code and VASP agreed within 0.05 eV on a centre and 1 point on a share nine times in ten, but another choice of orbitals often changes a share by 10 to 60% of itself, and typically moves a centre by 0.1 eV, or by 0.3 for an early metal's d and 0.7 for a metal's p."}, "notes": ["Our DFT code projects the states on free atoms' orbitals, made orthogonal by Löwdin's method, and our own script averages over energy, so counts and shares are approximate.", "A shell's centre is the mean energy of the middle 80% of its filled states, over all its element's atoms, and its marks are the means around their 10% and 90% points. Its count includes its share of the bonds, so a formally empty shell has one too.", "Energies are from the valence-band top, and states are counted down to −17 eV. A shell may have gaps between its marks, so its centre is a mean and needn't be a level. Weight in a distant band can pull a mark far out, and the centre too.", "The shares of the highest filled and the lowest empty state are means over any states that are degenerate with them. Those within 0.3 eV can differ, since a flatter band nearby can outweigh that state.", "The rest of the states lies in shells that aren't named, such as most elements' outer s, or in no orbital, as between the atoms.", "These states are calculated without spin–orbit coupling, which would split In 5p.", "The remaining notes are on the crystal's structure and ground state.", "The gap of a halide in r²SCAN+rVV10 is typically 25 to 35% too narrow, by our tests."], "caution": "The crystal's structure or ground state is in some doubt; see the notes after the results.", "structure": {"cell": {"a": 10.509, "b": 6.948, "c": 9.265}, "sites": [["In", "4c", 0.2013, 0.25, 0.2249], ["Al", "4c", 0.0667, 0.25, 0.6874], ["Cl", "4c", 0.2406, 0.25, 0.566], ["Cl", "4c", 0.4014, 0.25, 0.9473], ["Cl", "8d", 0.0667, 0.0011, 0.8247]], "relaxed_in": "r²SCAN+rVV10", "starting_structure": "a measured one from the Crystallography Open Database"}, "values": {"filled_shells": {"In 5s": {"electrons_per_atom": 2.0, "centre_eV": -1.51, "lower_mark_eV": -4.1, "upper_mark_eV": -0.2}, "In 5p": {"electrons_per_atom": 0.6, "centre_eV": null, "lower_mark_eV": null, "upper_mark_eV": -1.7}, "Al 3p": {"electrons_per_atom": 1.5, "centre_eV": null, "lower_mark_eV": null, "upper_mark_eV": -2.9}, "Cl 3p": {"electrons_per_atom": 5.4, "centre_eV": -2.44, "lower_mark_eV": -4.3, "upper_mark_eV": -1.3}}, "shares_within_0.3_eV_of_the_valence_band_top_percent": {"In 5s": 56, "Cl 3p": 41, "In 5p": 1, "Al 3p": 1, "the rest": 1}, "shares_within_0.3_eV_of_the_conduction_band_bottom_percent": {"In 5p": 84, "Cl 3p": 4, "Al 3p": 1, "the rest": 10}, "shares_of_the_highest_filled_state_percent": {"In 5s": 55, "Cl 3p": 43, "In 5p": 1, "the rest": 1}, "shares_of_the_lowest_empty_state_percent": {"In 5p": 87, "Cl 3p": 3, "Al 3p": 1, "the rest": 10}}, "ground_state": {"method": "r²SCAN+rVV10", "program": "our DFT code", "energy_above_hull_meV_per_atom": 0, "magnetic_order": "none"}, "notes_on_the_results": {"notes": ["Part of In 5p lies far down, among the s bands, which pull its lower mark down to −15.0 eV, and can pull its centre too, which comes out at −4.81 eV, so neither is given as a value.", "Part of Al 3p lies far down, among the s bands, which pull its lower mark down to −14.8 eV, and can pull its centre too, which comes out at −8.09 eV, so neither is given as a value.", "The remaining notes are on the crystal's structure and ground state.", "Its volume ends 5% smaller than in the measured structure from which it began, which is beyond the usual error."]}, "run_times": {"this_property": ["Our DFT code, r²SCAN+rVV10 single point with density of states (24 atoms, 36 k-points, 288-point k-mesh for the density of states): 49 s on 16 vCPUs (AMD EPYC)."]}}